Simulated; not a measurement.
{"formula": "BaIr2Sn2", "space_group": "P4/nmm", "property": "relaxed structure and formation energy", "method": {"name": "r²SCAN", "program": "our DFT code", "known_error": "On alloys and other crystals with few anions or none in our tests, it missed measured formation enthalpies by 0.05 eV per atom and volumes by 1.5% on average. Its competing phases and elements may have used any of our builds. Put on one zero, their energies agreed within 0.13 meV per atom in nine of ten, but about one magnetic run in fifty ended in another state."}, "notes": ["A learned potential took the relaxation's first steps, and DFT finished it. No distortion of lower symmetry was looked for, except any that an order of spins or orbitals brings, so the crystal may be unstable against one.", "The values with spin–orbit coupling rest on a further run, with no atom moved. All the others leave it out. In our tests on six compounds, our DFT code and VASP differed by 0.01 eV per atom on average in the coupling's effect on the formation energy.", "The hull is built from a list of measured and predicted phases of these elements, in the same method. Most of those were relaxed by a learned potential and then loosely by DFT, which in a few left the potential's cell as it was.", "In our tests the cohesive energies of 22 transition metals missed by 0.4 eV per atom on average, and a compound carries its elements' errors in proportion.", "The states at the Fermi level are averaged over about 0.1 eV.", "A label such as Ir1 counts that element's sites, in the structure's order.", "The formation energy is relative to bcc Ba, fcc Ir and grey Sn.", "r²SCAN puts grey tin, the reference for Sn, about 0.1 eV per atom too far below white tin, the metal (against the real difference in Mehl et al., arXiv:2010.07168). So a metal's formation energy can be about 0.1 eV too high for each Sn atom, as our fit to measured intermetallics also finds, with a wide scatter. That changes its energy above the hull only where elemental Sn is a competing phase."], "values": {"formation_energy_eV_per_atom": -0.484, "energy_above_hull_meV_per_atom": 14, "cohesive_energy_eV_per_atom": 5.04, "band_gap_eV": 0.0, "states_at_fermi_level_per_eV_per_atom": 0.53, "unenhanced_sommerfeld_coefficient_mJ_per_K2_per_mol_of_atoms": 1.24, "density_g_per_cm3": 10.83, "volume_Å3_per_atom": 23.27, "magnetic_order": "none", "formation_energy_with_spin_orbit_eV_per_atom": -0.465, "band_gap_with_spin_orbit_eV": 0.0, "states_at_fermi_level_with_spin_orbit_per_eV_per_atom": 0.55, "dimensions_of_bonding": 3, "is_polar": false, "nearest_neighbours_Å": {"Ir–Sn": 2.68, "Ba–Sn": 3.51}, "neighbours": {"Ba": "8 Sn (4 at 3.51 and 4 at 3.62 Å) and 8 Ir (4 at 3.53 and 4 at 3.55 Å) [1 more Sn at 4.09 Å]", "Ir1": "4 Sn at 2.68 Å, 4 Ir at 3.25 Å and 4 Ba at 3.55 Å", "Ir2": "5 Sn (4 at 2.69 and 1 at 2.74 Å) and 4 Ba at 3.53 Å", "Sn1": "4 Ir at 2.69 Å, 4 Sn at 3.25 Å and 4 Ba at 3.62 Å [distorted cuboctahedron]", "Sn2": "5 Ir (4 at 2.68 and 1 at 2.74 Å) and 4 Ba at 3.51 Å [1 more Ba at 4.09 Å]"}, "lowest_mixture_of_other_formulas": [{"formula": "Ba2Ir4Sn5", "space_group": "Cmcm", "share_of_atoms": 0.88, "formation_energy_eV_per_atom": -0.516, "structure_is_by_analogy": true}, {"formula": "BaIr2", "space_group": "P4_332", "share_of_atoms": 0.12, "formation_energy_eV_per_atom": -0.362, "structure_is_by_analogy": true}], "energy_above_that_mixture_meV_per_atom": 14}, "structure": {"origin_choice": 2, "cell": {"a": 4.592, "c": 11.035}, "sites": [["Ba", "2c", 0.25, 0.25, 0.2459], ["Ir", "2a", 0.75, 0.25, 0], ["Ir", "2c", 0.25, 0.25, 0.6276], ["Sn", "2b", 0.75, 0.25, 0.5], ["Sn", "2c", 0.25, 0.25, 0.8755]], "relaxed_in": "r²SCAN", "before_relaxation": {"source": "a calculated one from the Open Quantum Materials Database", "space_group": "P4/nmm", "origin_choice": 2, "cell": {"a": 4.612, "c": 11.125}, "sites": [["Ba", "2c", 0.25, 0.25, 0.2448], ["Ir", "2a", 0.75, 0.25, 0], ["Ir", "2c", 0.25, 0.25, 0.6283], ["Sn", "2b", 0.75, 0.25, 0.5], ["Sn", "2c", 0.25, 0.25, 0.8748]]}}, "notes_on_the_results": {"notes": ["Another structure of this formula, one built by analogy with a form of BaIr₂Si₂, in space group P2_1/c, lies 1 meV per atom above the crystal, which counts as a tie, and its volume is about 10% larger.", "The relaxed crystal is itself among the listed phases, one from OQMD.", "No lower state came from starting with parallel or opposed spins."]}, "run_times": {"relaxation_and_ground_state": ["The learned potential PET-MAD, first guess at the structure, which DFT may not use (10 atoms): 9 s on 4 vCPUs (AMD EPYC).", "Our DFT code, r²SCAN single point, 9 runs: from 8 s (10 atoms, 36 k-points, spin-polarised) to 44 s (20 atoms, 64 k-points, spin-polarised, light settings) on 4 vCPUs (AMD EPYC), summing to 2.9 min.", "Our DFT code, r²SCAN single point, 2 runs (20 atoms, 64 k-points, spin-polarised, light settings): 16 to 19 s each on 16 vCPUs (AMD EPYC).", "Our DFT code, r²SCAN relaxation (10 atoms, 192 k-points, 5 steps): 11 s on 16 vCPUs (AMD EPYC).", "Our DFT code, r²SCAN single point with band energies (10 atoms, 196 k-points, bands at 111 k-points): 13 s on 16 vCPUs (AMD EPYC).", "Our DFT code, r²SCAN single point with density of states (10 atoms, 147 k-points, 1,176-point k-mesh for the density of states): 14 s on 16 vCPUs (AMD EPYC).", "Our DFT code, r²SCAN+SOC single point with density of states (10 atoms, 147 k-points, 1,176-point k-mesh for the density of states): 42 s on 16 vCPUs (AMD EPYC).", "Together these used 43 vCPU-minutes."]}}